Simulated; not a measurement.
{"formula": "CeNi2Al5", "space_group": "Immm", "property": "a calculation that gave no result", "of": {"calculation": "magnetocrystalline anisotropy", "settings": {"functional": "r2SCAN", "self-consistent": false}}, "method": {"name": "magnetocrystalline anisotropy, for the crystal as relaxed in r²SCAN", "program": "dft"}, "notes": ["The remaining notes are on the crystal's structure and ground state.", "r²SCAN leaves the 4f electron of trivalent Ce at the Fermi level, which can make an insulator a metal. A partly filled 4f shell has several states in r²SCAN, and a calculation can end in one that is up to 0.1 eV per atom above the lowest.", "r²SCAN can give a metal moments that are too large, or that the real one lacks, and can choose the wrong order."], "structure": {"cell": {"a": 3.983, "b": 7.007, "c": 9.531}, "sites": [["Ce", "2a", 0, 0, 0], ["Ni", "4j", 0.5, 0, 0.2614], ["Al", "2d", 0.5, 0, 0.5], ["Al", "8l", 0, 0.1893, 0.3409]], "relaxed_in": "r²SCAN", "starting_structure": "a measured one from the Crystallography Open Database"}, "ground_state": {"method": "r²SCAN", "program": "dft", "energy_above_hull_meV_per_atom": 0, "magnetic_order": "antiferromagnetic"}, "notes_on_the_results": {"notes": ["The anisotropy is not settled, since the spins' response to spin–orbit coupling could not be solved."]}, "run_times": {"this_calculation": ["r²SCAN single point with force-theorem magnetic anisotropy, stopped by an error (16 atoms, 150 k-points, spin-polarised): 70 s on 16 vCPUs (AMD EPYC)."]}}